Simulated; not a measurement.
{"formula": "Pb2MgTeO6", "space_group": "Fm-3m", "property": "infrared spectrum", "method": {"name": "r²SCAN, from the harmonic vibrations at Γ and the Born charges", "program": "dft", "known_error": "In our tests of r²SCAN on 200 measured infrared and Raman lines of 41 crystals, half of the frequencies were within 1.6% and nine in ten within 7%, soft ones worst, but no intensity was compared with a measurement."}, "notes": ["By symmetry, the optical modes are A1g + Eg + 2T2g, seen in Raman spectra alone; 4T1u, seen in infrared spectra alone; and T1g + T2u, seen in neither.", "Only a few kinds of bond are examined in naming a mode's motion, so it may also stretch others.", "The lines are at their harmonic, transverse frequencies, and a negative one is imaginary. Stability away from Γ wasn't calculated. Intensities are areas, averaged over directions and for a mole of the formula as it's written. A relative one has the largest as 100, and is null where symmetry forbids the line. Only the main shares of the kinetic energy are given.", "The values leave out spin–orbit coupling.", "The remaining notes are on the crystal's structure and ground state.", "The gap in r²SCAN is typically 20 to 30% too narrow, by our tests.", "With spin–orbit coupling a gap in r²SCAN is usually too narrow, so it needn't be nearer the real one than the gap without."], "caution": "Some of these results are doubtful; see the notes after them.", "structure": {"cell": {"a": 7.985}, "sites": [["Pb", "8c", 0.25, 0.25, 0.25], ["Mg", "4a", 0, 0, 0], ["Te", "4b", 0.5, 0.5, 0.5], ["O", "24e", 0.2595, 0, 0]], "relaxed_in": "r²SCAN", "starting_structure": "a measured one from the Crystallography Open Database"}, "values": {"infrared_active_lines": 4, "strongest_line_cm-1": null, "as_calculated_for_the_unstable_structure": {"strongest_line_cm-1": 280, "its_intensity_km_per_mol": 3536, "total_intensity_km_per_mol": 8530, "highest_polar_longitudinal_frequency_cm-1": 733, "lines": [{"frequency_cm-1": -105, "symmetry": "T1g", "relative_intensity": null, "raman_active": false, "kinetic_energy": "O 100%"}, {"frequency_cm-1": -58, "symmetry": "T1u", "relative_intensity": 73, "raman_active": false, "kinetic_energy": "O 42%, Pb 35%, Te 22%"}, {"frequency_cm-1": 40, "symmetry": "T2g", "relative_intensity": null, "raman_active": true, "kinetic_energy": "Pb 98%"}, {"frequency_cm-1": 250, "symmetry": "T2u", "relative_intensity": null, "raman_active": false, "kinetic_energy": "O 100%"}, {"frequency_cm-1": 280, "symmetry": "T1u", "relative_intensity": 100, "raman_active": false, "kinetic_energy": "Mg 52%, O 34%"}, {"frequency_cm-1": 352, "symmetry": "T2g", "relative_intensity": null, "raman_active": true, "kinetic_energy": "O 98%"}, {"frequency_cm-1": 362, "symmetry": "T1u", "relative_intensity": 12, "raman_active": false, "kinetic_energy": "Mg 43%, Te 38%, O 20%"}, {"frequency_cm-1": 589, "symmetry": "Eg", "relative_intensity": null, "raman_active": true, "kinetic_energy": "O 100%", "motion": "stretches Te–O"}, {"frequency_cm-1": 677, "symmetry": "T1u", "relative_intensity": 56, "raman_active": false, "kinetic_energy": "O 90%", "motion": "stretches Te–O"}, {"frequency_cm-1": 769, "symmetry": "A1g", "relative_intensity": null, "raman_active": true, "kinetic_energy": "O 100%", "motion": "stretches Te–O"}]}}, "measured": ["The measured highest Raman-active phonon that isn't an LO mode is 761 cm⁻¹, by Raman scattering (Liegeois-Duyckaerts and Tarte, Spectrochimica Acta Part A, 1974).", "A measured frequency includes anharmonicity, which a harmonic one leaves out, and a mode that the measurement doesn't see can lie higher."], "ground_state": {"method": "r²SCAN", "program": "dft", "energy_above_hull_meV_per_atom": 6, "magnetic_order": "none"}, "notes_on_the_results": {"notes": ["No line or strength counts as a value, since the structure is unstable.", "The Born charges, as means over directions and each element's atoms, are 3.88 for Pb, 2.55 for Mg, 4.65 for Te and −2.49 for O.", "An imaginary frequency means that in r²SCAN the crystal would distort along that vibration. Moving the atoms along the vibration at 105i cm⁻¹ would lower the space group to I4/m, R-3 or C2/m, or further, depending on how its components are combined."]}, "run_times": {"this_property": ["r²SCAN DFPT Γ-point phonons, permittivity and Born charges with their ground state (10 atoms, 4×4×4 k-mesh, further k-points of its own for the field's response): 39 s on 4 vCPUs (AMD EPYC)."]}}